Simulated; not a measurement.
{"formula": "Ca3NiAl3Ge2", "space_group": "P-62m", "property": "relaxed structure and formation energy", "method": {"name": "r²SCAN", "program": "dft", "known_error": "On alloys and other crystals with few anions or none in our tests, it missed measured formation enthalpies by 0.05 eV per atom and volumes by 1.5% on average. Its competing phases and elements may have used any of our builds. Put on one zero, their energies agreed within 0.13 meV per atom in nine of ten, but about one magnetic run in fifty ended in another state."}, "notes": ["A learned potential took the relaxation's first steps, and DFT finished it. No distortion of lower symmetry was looked for, except any that an order of spins or orbitals brings, so the crystal may be unstable against one.", "The hull is built from a list of measured and predicted phases of these elements, in the same method. Most of those were relaxed by a learned potential and then loosely by DFT, which in a few left the potential's cell as it was.", "In our tests the cohesive energies of 22 transition metals missed by 0.4 eV per atom on average, and a compound carries its elements' errors in proportion.", "The states at the Fermi level are averaged over about 0.1 eV.", "The formation energy is relative to fcc Ca, ferromagnetic fcc Ni, fcc Al and diamond Ge.", "Our list of phases has no other structure of this formula, so none was compared."], "values": {"formation_energy_eV_per_atom": -0.569, "energy_above_hull_meV_per_atom": 66, "cohesive_energy_eV_per_atom": 3.84, "band_gap_eV": 0.0, "states_at_fermi_level_per_eV_per_atom": 0.32, "unenhanced_sommerfeld_coefficient_mJ_per_K2_per_mol_of_atoms": 0.76, "density_g_per_cm3": 3.77, "volume_Å3_per_atom": 19.84, "magnetic_order": "none", "dimensions_of_bonding": 3, "is_polar": false, "nearest_neighbours_Å": {"Ni–Al": 2.67, "Al–Ge": 2.74, "Ca–Ni": 2.88}, "neighbours": {"Ca": "1 Ni at 2.88 Å, 4 Ge at 2.99 Å, 6 Al (2 at 3.27 and 4 at 3.30 Å) and 4 Ca at 3.60 Å", "Ni": "6 Al at 2.67 Å and 3 Ca at 2.88 Å", "Al": "2 Ni at 2.67 Å, 2 Al at 2.73 Å, 2 Ge at 2.74 Å and 6 Ca (2 at 3.27 and 4 at 3.30 Å)", "Ge": "3 Al at 2.74 Å and 6 Ca at 2.99 Å"}, "shortest_distances_of_other_pairs_Å": {"Ge–Ge": 3.99}, "lowest_mixture_of_other_formulas": [{"formula": "Ca2NiAl4Ge2", "space_group": "I4/mmm", "share_of_atoms": 0.333, "formation_energy_eV_per_atom": -0.594, "structure_is_by_analogy": true}, {"formula": "Ca3Al2Ge2", "space_group": "Immm", "share_of_atoms": 0.259, "formation_energy_eV_per_atom": -0.608, "structure_is_from": "the Materials Project"}, {"formula": "Ca2Ge", "space_group": "Pnma", "share_of_atoms": 0.222, "formation_energy_eV_per_atom": -0.723, "structure_is_from": "the Materials Project"}, {"formula": "Ni2Al3", "space_group": "P-3m1", "share_of_atoms": 0.185, "formation_energy_eV_per_atom": -0.64, "structure_is_from": "the Materials Project"}], "energy_above_that_mixture_meV_per_atom": 66}, "structure": {"cell": {"a": 6.918, "c": 4.308}, "sites": [["Ca", "3f", 0.4165, 0, 0], ["Ni", "1a", 0, 0, 0], ["Al", "3g", 0.7723, 0, 0.5], ["Ge", "2d", "1/3", "2/3", 0.5]], "relaxed_in": "r²SCAN", "before_relaxation": {"source": "a calculated one from the Alexandria database", "space_group": "P-62m", "cell": {"a": 6.953, "c": 4.339}, "sites": [["Ca", "3f", 0.4162, 0, 0], ["Ni", "1a", 0, 0, 0], ["Al", "3g", 0.7722, 0, 0.5], ["Ge", "2d", "1/3", "2/3", 0.5]]}}, "notes_on_the_results": {"notes": ["No moments survive from a start with parallel spins."]}, "run_times": {"relaxation_and_ground_state": ["The learned potential PET-OMat, first guess at the structure, which DFT may not use (9 atoms): 12 s on 4 vCPUs (AMD EPYC).", "r²SCAN single point, 4 runs (9 atoms): from 9 s (200 k-points, light settings) to 18 s (588 k-points) on 4 vCPUs (AMD EPYC), summing to 51 s.", "r²SCAN relaxation, 2 runs (9 atoms): 9 s (324 k-points, 5 steps) and 10 s (588 k-points, 4 steps) on 16 vCPUs (AMD EPYC).", "r²SCAN single point with band energies (9 atoms, 324 k-points, bands at 130 k-points): 10 s on 16 vCPUs (AMD EPYC).", "Together these used 12 vCPU-minutes."]}}